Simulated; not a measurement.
{"series": "Pt(CH2)(CH3)* → Pt(CH3)* + CH2*, on the clean faces of conductors", "what_changes": "the face", "about": "These values are gathered from the members' own records, and the series may have further members that aren't given here. A pair of members is compared in the methods that have both. The methods disagree on it if two put it in opposite orders, each by more than any stated margin, and it's otherwise too close to tell if one is within that margin. Signs are counted likewise. A percentage is null where the mean size is within the margin. Agreement between methods doesn't show that they're right.", "quantities": [{"quantity": "the reaction's energy, in eV", "methods_and_checks": ["Plane-wave PAW DFT. rev-vdW-DF2 made the structures and vibrations, from starts that learned potentials proposed, and r²SCAN+rVV10, optB88-vdW and RPBE are single points on those structures. optB88-vdW is close kin to rev-vdW-DF2, so their agreement shows little, and RPBE has no dispersion, so it binds large fragments too weakly. A star marks what is adsorbed. Each fragment is alone in its cell on a clean face, where a film that grows is crowded and rough. Energies are electronic, with no zero-point energy unless they say so. Against 9 binding energies of H, O and small molecules on Ru, Rh and Ir, derived from measurements, the mean absolute error was 0.33 eV (29% of the mean size) in rev-vdW-DF2, 0.49 (43%) in r²SCAN+rVV10, 0.33 (29%) in optB88-vdW and 0.29 (25%) in RPBE. In rev-vdW-DF2, all of them were too strong. RPBE's error is mostly that of NH₃ and two alkanes, which it binds too weakly or not at all. In rev-vdW-DF2, 7 differences between them of over 0.2 eV (0.61 on average) were 25% off, and 100% had the right sign. So rev-vdW-DF2 missed our pass mark (0.2 eV and 25%, with differences under 50% off and 85% right in sign). Trends between faces are barely tested. No measured case had a halogen, a precursor or a large ligand, or was on Mo or a compound. In all 26 whole reactions that were checked against tabulated enthalpies (of metal halides, carbonyls and RuO₄), all four methods put the way from the gaseous precursor to the film too far uphill, by a mean 1.6 to 1.9 eV a molecule (47% to 57% of the mean size). Their spread doesn't show this error, and how it's shared among the steps is unknown."], "members": [{"member": "Pt(111)", "rev-vdW-DF2": 0.39, "r²SCAN+rVV10": 0.35, "optB88-vdW": 0.41, "RPBE": 0.43}, {"member": "PtSi(011)", "rev-vdW-DF2": 0.0, "r²SCAN+rVV10": 0.0, "optB88-vdW": 0.06, "RPBE": -0.03}], "agreement": {"margin": 0.05, "all methods but RPBE": {"on_each_member's_sign": {"agree": 1, "disagree": 0, "too_close_to_tell": 1}, "on_each_pair's_order": {"agree": 1, "disagree": 0}}, "all methods": {"on_each_member's_sign": {"agree": 1, "disagree": 0, "too_close_to_tell": 1}, "on_each_pair's_order": {"agree": 1, "disagree": 0}}, "r²SCAN+rVV10 against rev-vdW-DF2": {"on_each_member's_sign": {"agree": 1, "disagree": 0, "too_close_to_tell": 1}, "on_each_pair's_order": {"agree": 1, "disagree": 0}, "mean_difference": -0.02, "mean_absolute_difference_as_percent_of_the_mean_size": 10.3, "mean_absolute_difference_in_changes_between_members_as_percent_of_their_mean_size": 10.3}, "optB88-vdW against rev-vdW-DF2": {"on_each_member's_sign": {"agree": 1, "disagree": 0, "too_close_to_tell": 1}, "on_each_pair's_order": {"agree": 1, "disagree": 0}, "mean_difference": 0.04, "mean_absolute_difference_as_percent_of_the_mean_size": 20.5, "mean_absolute_difference_in_changes_between_members_as_percent_of_their_mean_size": 10.3}, "RPBE against rev-vdW-DF2": {"on_each_member's_sign": {"agree": 1, "disagree": 0, "too_close_to_tell": 1}, "on_each_pair's_order": {"agree": 1, "disagree": 0}, "mean_difference": 0.005, "mean_absolute_difference_as_percent_of_the_mean_size": 17.9, "mean_absolute_difference_in_changes_between_members_as_percent_of_their_mean_size": 17.9}}}, {"quantity": "the barrier, as the rise from the reactants to the highest of them, the top and the products, in eV", "methods_and_checks": ["Plane-wave PAW DFT. rev-vdW-DF2 made the structures and vibrations, from starts that learned potentials proposed, and r²SCAN+rVV10, optB88-vdW and RPBE are single points on those structures. optB88-vdW is close kin to rev-vdW-DF2, so their agreement shows little, and RPBE has no dispersion, so it binds large fragments too weakly. A star marks what is adsorbed. Each fragment is alone in its cell on a clean face, where a film that grows is crowded and rough. Energies are electronic, with no zero-point energy unless they say so. Against 15 barriers of small molecules on Ru, Rh, Ir and NiAl, derived from measurements (three are those of functionals that match molecular beams, one of them RPBE), the mean absolute error was 0.41 eV (46% of the mean size) in rev-vdW-DF2, 0.50 (55%) in r²SCAN+rVV10, 0.35 (39%) in optB88-vdW and 0.16 (18%) in RPBE. On average rev-vdW-DF2 put the 7 from the gas 0.56 eV (77%) too low, the 5 splittings on the surface 0.29 eV (31%) too low and the 3 recombinations 0.28 eV (22%) too high. In rev-vdW-DF2, 29 differences between them of over 0.2 eV (0.87 on average) were 58% off, and 86% had the right sign. So rev-vdW-DF2 missed our pass mark (0.2 eV and 25%, with differences under 50% off and 85% right in sign). RPBE met it. Trends between faces are barely tested. No measured case had a halogen, a precursor or a large ligand, or was on Mo or a silicide. In all 26 whole reactions that were checked against tabulated enthalpies (of metal halides, carbonyls and RuO₄), all four methods put the way from the gaseous precursor to the film too far uphill, by a mean 1.6 to 1.9 eV a molecule (47% to 57% of the mean size). Their spread doesn't show this error, and how it's shared among the steps is unknown."], "members": [{"member": "Pt(111)", "rev-vdW-DF2": 0.75, "r²SCAN+rVV10": 0.76, "optB88-vdW": 0.77, "RPBE": 0.86}, {"member": "PtSi(011)", "rev-vdW-DF2": 0.43, "r²SCAN+rVV10": 0.44, "optB88-vdW": 0.46, "RPBE": 0.43}], "agreement": {"margin": 0.05, "all methods but RPBE": {"on_each_member's_sign": {"agree": 2, "disagree": 0}, "on_each_pair's_order": {"agree": 1, "disagree": 0}}, "all methods": {"on_each_member's_sign": {"agree": 2, "disagree": 0}, "on_each_pair's_order": {"agree": 1, "disagree": 0}}, "r²SCAN+rVV10 against rev-vdW-DF2": {"on_each_member's_sign": {"agree": 2, "disagree": 0}, "on_each_pair's_order": {"agree": 1, "disagree": 0}, "mean_difference": 0.01, "mean_absolute_difference_as_percent_of_the_mean_size": 1.7, "mean_absolute_difference_in_changes_between_members_as_percent_of_their_mean_size": 0.0}, "optB88-vdW against rev-vdW-DF2": {"on_each_member's_sign": {"agree": 2, "disagree": 0}, "on_each_pair's_order": {"agree": 1, "disagree": 0}, "mean_difference": 0.025, "mean_absolute_difference_as_percent_of_the_mean_size": 4.2, "mean_absolute_difference_in_changes_between_members_as_percent_of_their_mean_size": 3.1}, "RPBE against rev-vdW-DF2": {"on_each_member's_sign": {"agree": 2, "disagree": 0}, "on_each_pair's_order": {"agree": 1, "disagree": 0}, "mean_difference": 0.055, "mean_absolute_difference_as_percent_of_the_mean_size": 9.3, "mean_absolute_difference_in_changes_between_members_as_percent_of_their_mean_size": 34.4}}}]}